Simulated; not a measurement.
{"formula": "Eu3VO6", "space_group": "Cmc2_1", "property": "relaxed structure and formation energy", "method": {"name": "r²SCAN", "program": "dft", "known_error": "On oxides and halides in our tests, it missed measured formation enthalpies by 0.07 eV per atom and volumes by 1% on average. Its competing phases and elements may have used any of our builds. Put on one zero, their energies agreed within 0.13 meV per atom in nine of ten, but about one magnetic run in fifty ended in another state."}, "notes": ["A learned potential took the relaxation's first steps, and DFT finished it. No distortion of lower symmetry was looked for, except any that an order of spins or orbitals brings, so the crystal may be unstable against one.", "The hull is built from a list of measured and predicted phases of these elements, in the same method. Most of those were relaxed by a learned potential and then loosely by DFT, which in a few left the potential's cell as it was.", "In our tests the cohesive energies of 22 transition metals missed by 0.4 eV per atom on average, and a compound carries its elements' errors in proportion.", "A label such as Eu1 counts that element's sites, in the structure's order.", "The formation energy is relative to distorted bcc Eu (antiferromagnetic in r²SCAN), bcc V and O₂ molecules.", "r²SCAN can make the volume of a compound of divalent Eu 5% too small. It also binds trivalent Eu too weakly, by about 0.6 eV for each Eu atom beyond its usual error, in our test against measurement.", "r²SCAN can choose the wrong magnetic order in a metal."], "caution": "Some of these results are doubtful; see the notes after them.", "values": {"formation_energy_eV_per_atom": -3.175, "energy_above_hull_meV_per_atom": 0, "cohesive_energy_eV_per_atom": 6.0, "band_gap_eV": 0.0, "states_at_fermi_level_per_eV_per_atom": 0.96, "unenhanced_sommerfeld_coefficient_mJ_per_K2_per_mol_of_atoms": 2.27, "density_g_per_cm3": 6.58, "volume_Å3_per_atom": 15.22, "magnetic_order": "ferromagnetic", "kind_of_order_is_decided_in_this_method": true, "net_moment_μB_per_formula_unit": 20.0, "dimensions_of_bonding": 3, "is_polar": true, "nearest_neighbours_Å": {"V–O": 1.73, "Eu–O": 2.24}, "neighbours": {"Eu1": "7 O (4 at 2.34 to 2.35 and 3 at 2.71 to 2.72 Å)", "Eu2": "7 O at 2.24 to 2.80 Å", "V": "4 O (2 at 1.73 and 2 at 1.75 Å) [VO₄ tetrahedron, angles 103 to 114°]", "O1 and O3": "1 V at 1.73 to 1.75 Å and 3 Eu at 2.44 to 2.72 Å", "O2": "1 V at 1.75 Å and 4 Eu (2 at 2.66 and 2 at 2.80 Å)", "O4": "4 Eu at 2.24 to 2.35 Å"}, "shortest_distances_of_other_pairs_Å": {"Eu–V": 3.34, "Eu–Eu": 3.63}, "lowest_mixture_of_other_formulas": [{"formula": "Eu2VO5", "space_group": "C2/c", "share_of_atoms": 0.533, "formation_energy_eV_per_atom": -3.15, "structure_is_by_analogy": true}, {"formula": "Eu3O4", "space_group": "Pnma", "share_of_atoms": 0.233, "formation_energy_eV_per_atom": -3.175, "structure_is_from": "the Materials Project"}, {"formula": "Eu2VO4", "space_group": "I4/mmm", "share_of_atoms": 0.233, "formation_energy_eV_per_atom": -3.127, "structure_is_from": "the Materials Project"}], "energy_above_that_mixture_meV_per_atom": -24}, "structure": {"cell": {"a": 9.215, "b": 11.691, "c": 5.65}, "sites": [["Eu", "4a", 0, 0.0985, 0], ["Eu", "8b", 0.1976, 0.3994, 0.0296], ["V", "4a", 0, 0.3073, 0.5724], ["O", "4a", 0, 0.2922, 0.2646], ["O", "4a", 0, 0.4494, 0.6687], ["O", "8b", 0.1472, 0.245, 0.7129], ["O", "8b", 0.1595, 0.011, 0.2667]], "relaxed_in": "r²SCAN", "before_relaxation": {"source": "a guess, made by putting other elements into another crystal's structure, and relaxing or resizing it with learned potentials", "space_group": "Cmc2_1", "cell": {"a": 9.216, "b": 11.649, "c": 5.624}, "sites": [["Eu", "4a", 0, 0.0995, 0], ["Eu", "8b", 0.1974, 0.3987, 0.0342], ["V", "4a", 0, 0.3067, 0.5781], ["O", "4a", 0, 0.2899, 0.2669], ["O", "4a", 0, 0.4504, 0.6786], ["O", "8b", 0.1476, 0.243, 0.7238], ["O", "8b", 0.1598, 0.0128, 0.2673]]}}, "notes_on_the_results": {"notes": ["The states at the Fermi level are averaged over about 0.1 eV. Its bands overlap so little that this average may be what gives it most of them, so they and the Sommerfeld coefficient are only rough.", "Through its 7 O, Eu1 shares edges with 8 Eu and 1 V, and corners with 2 Eu and 1 V. Through its 7 O, Eu2 shares a face with 1 Eu, edges with 5 Eu and 1 V, and corners with 5 Eu and 3 V. Through its 4 O, V shares edges with 3 Eu, and corners with 7 Eu.", "Learned potentials relaxed some other structures of this formula and put them higher, and DFT didn't calculate them. The nearest is in space group P2_1/c, and is estimated to lie about 80 meV per atom higher.", "The relaxed crystal is itself among the listed phases, one built by analogy with a form of Eu₃FeO₆.", "Its Eu has a moment of about 6 μB, which marks it as trivalent, or nearly so. The real trivalent ion has no moment in its ground state, since its orbital moment, which is left out here, cancels its spin. r²SCAN also puts its one empty majority-spin 4f level at or just above the Fermi level, which closes any real gap or makes it far too narrow.", "It has no gap, as the valence and conduction bands overlap, by at least 0.06 eV. r²SCAN puts europium's filled 4f states too high, which often closes a gap, and then makes its magnetic order unreliable. In that functional the crystal's electrons nearly fill whole bands, so the real one may well be a semiconductor."]}, "run_times": {"relaxation_and_ground_state": ["The learned potential PET-OMat, first guess at the structure, which DFT may not use (20 atoms): 15 s on 4 vCPUs (AMD EPYC).", "r²SCAN single point (20 atoms, 36 k-points, spin-polarised): 28 s on 4 vCPUs (Intel Xeon).", "r²SCAN single point, 14 runs (spin-polarised): from 15 s (20 atoms, 90 k-points, light settings) to 2.4 min (40 atoms, 144 k-points) on 16 vCPUs (Intel Xeon), summing to 9.2 min.", "r²SCAN relaxation, 2 runs (spin-polarised): 41 s (40 atoms, 60 k-points, 5 steps) and 44 s (20 atoms, 120 k-points, 6 steps) on 16 vCPUs.", "r²SCAN single point with band energies, 2 runs (20 atoms, 288 k-points, spin-polarised): 70 s (bands at 28 k-points) and 2.1 min (bands at 150 k-points) on 16 vCPUs (Intel Xeon).", "Together these used 3.8 vCPU-hours."]}}